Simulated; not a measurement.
{"formula": "Bi2CoAlO6", "space_group": "R3", "property": "large polarons", "method": {"name": "r²SCAN+U (U = 2.3 eV on Co), by Fröhlich's model and Feynman's solution of it, from the band masses, the Born charges and the vibrations at Γ", "program": "dft", "known_error": "In our tests on six simple semiconductors and halides, the electrons' coupling lay within 20% of the value that follows from measurements in five (listed by Devreese, arXiv:cond-mat/0004497) and was half of it in CuCl (whose measured phonon we took from memory), and holes, edges of d or f bands and compounds of Pb, Bi or Po weren't tested."}, "notes": ["Spin–orbit coupling is left out. Where an edge is made of the levels of Bi, other than s levels, it can change that carrier's mass severalfold, and the other values change with the mass.", "Masses are in electron masses, at the polar phonons' energy from each band edge, and α is the Fröhlich coupling. The model leaves out short-range forces, which can trap a carrier whatever its α.", "Here k is in the reciprocal vectors of the cell that is given.", "The remaining notes are on the crystal's structure and ground state.", "In a compound of low-spin Fe, Co or Ni without moments, the gap in r²SCAN+U can be too wide as well as too narrow."], "values": {"electron_frohlich_coupling": 2.15, "electron_polaron_binding_meV": 120, "electron_polaron_mass_m_e": 1.5, "hole_frohlich_coupling": 2.87, "hole_polaron_binding_meV": 162, "hole_polaron_mass_m_e": 3.3, "mean_longitudinal_polar_phonon_meV": 55}, "structure": {"cell": {"a": 5.378, "c": 13.248}, "sites": [["Bi", "3a", 0, 0, 0], ["Bi", "3a", 0, 0, 0.4981], ["Al", "3a", 0, 0, 0.2277], ["Co", "3a", 0, 0, 0.723], ["O", "9b", 0.1233, 0.3438, 0.2986], ["O", "9b", 0.1236, 0.7761, 0.7988]], "relaxed_in": "r²SCAN+U (U = 2.3 eV on Co)", "starting_structure": "a guess, made by putting other elements into a known structure and scaling its cell"}, "ground_state": {"method": "r²SCAN+U", "program": "dft", "energy_above_hull_meV_per_atom": 89, "magnetic_order": "none"}, "notes_on_the_results": {"notes": ["ε∞ is 6.53 and ε₀ is 48.1, and 1/ε∞ − 1/ε₀, as a mean over directions, is 0.132. The longitudinal polar modes that screen most lie between 27 and 83 meV. One mean stands for them only roughly.", "Electrons, at the zone-boundary point k = (0, 0.5, 1): the conductivity mass is 0.97, and α uses ⟨√m⟩² = 0.99. Summed over the polar modes, α is 2.15, and with a mean phonon of 55 meV the length √(ħ/2mω) is 8.4 Å. The polaron is bound by 120 meV, and its mass is 1.5.", "Holes, at the zone-boundary point k = (0, 0, 1.5): the conductivity mass is 1.5, and α uses ⟨√m⟩² = 1.8. Summed over the polar modes, α is 2.87, and with a mean phonon of 54 meV the length √(ħ/2mω) is 6.3 Å. The polaron is bound by 162 meV, and its mass is 3.3. With the band's anisotropy, the coupling is taken to add to the polaron's mass as α = 3.62 would in a round band. By direction and band, the masses run from about 0.64 to 3.4 or more, so one mass stands for them only roughly. Another valley at a point near k = (0.35, 0.12, 1.22), 0.09 eV further from the gap, is left out."]}, "run_times": {"this_property": ["r²SCAN+U DFPT Γ-point phonons, permittivity and Born charges with their ground state (10 atoms, 5×5×5 k-mesh, further k-points of its own for the field's response): 32 s on 16 vCPUs (Intel Xeon).", "r²SCAN+U single point with band energies (10 atoms, 7×7×7 k-mesh, bands at 189 k-points): 15 s on 16 vCPUs (Intel Xeon).", "r²SCAN+U single point with band energies, 4 runs (10 atoms, 7×7×7 k-mesh): from 18 s (bands at 15 k-points) to 33 s (bands at 77 k-points) on 4 vCPUs (Intel Xeon), summing to 93 s.", "Together these used 19 vCPU-minutes."]}}